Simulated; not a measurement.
{"material": "amorphous Zr₆₄Pb₃₆ oxide", "family": "optical oxide films and glasses", "design": {"base": "Zr", "second": "Pb", "second_percent": 36, "third": null, "third_percent": 0, "fourth": null, "fourth_percent": 0}, "nominal_atomic_percent": {"O": 62.12, "Pb": 13.64, "Zr": 24.24}, "method": "One cell of this glass, which learned potentials quenched from the melt and DFT then relaxed. One cell's values scatter about the glass's. Springs kept the hot anions from pairing. So fast a quench leaves more disorder than a real glass has, and the composition may really crystallise or unmix. VASP then calculated the cells in r²SCAN+rVV10 at one k-point, without spin. A cell counts as relaxed if no force is over 0.15 eV/Å. A learned potential proposes how the ions follow a strain or a field, and directions in which it slides are pinned. That can leave one cell's modulus a fifth too high. The moduli are Voigt's averages, an upper bound. Neighbours are counted within 1.32 times the cation's usual distance to its three nearest anions, and their means are over the cations. The mean bond length averages each kind of bond's median. The formation energy is from the elements' crystals and molecules, whose runs had their own cutoff and k-meshes, with no correction. The electrons' responses are plain r²SCAN's. The spectrum is of independent electrons on a finer mesh, with the empty bands raised by HSE06's shift. Tauc's line is fitted where α is 30,000 to 200,000 per cm, and no gap is given where it ends well below the cells' lowest transitions. The index is at 633 nm, from ε∞ in a finite field, with that spectrum's dispersion.", "check_against_measurements": {"summary": "Against measurements on dense films and bulk glasses of oxides and oxynitrides, this method's mean error, and its root-mean-square error in a change, were: density 1% low and 5% (45 cases); Young's modulus 18% low and 21% (29 cases); index 1% high and 3% (34 cases); dielectric constant κ 3% low and 37% (76 cases); Tauc gap 13% low and 23% (31 cases, and 1 with no value). Over amorphous materials of all sorts, they were 1% high and 2% for 50 bond lengths, and 1% high and 13% for 53 coordination numbers. No formation energy or thermal conductivity was compared.", "properties": {"density": {"bar": "met", "least_change_taken_as_resolved": "12%"}, "Young's modulus": {"bar": "missed, with an error in a change of 21% (23% among films), against a bar of 11% and 64% for predicting no change", "least_change_taken_as_resolved": "26%"}, "refractive index": {"bar": "missed, with an error in a change of 4.1% among films, against a bar of 3.5% and 19% for predicting no change", "least_change_taken_as_resolved": "7%"}, "dielectric constant κ": {"bar": "missed, with an error in a change of 37% (45% among films), against a bar of 15% and 90% for predicting no change", "least_change_taken_as_resolved": "57%"}, "Tauc gap": {"bar": "missed, with an error in a change of 23%, against a bar of 9% and 39% for predicting no change", "least_change_taken_as_resolved": "26%"}, "mean bond length": {"bar": "missed, with an error in a change of 2.7% among films, against a bar of 2% and 22% for predicting no change", "least_change_taken_as_resolved": "4%"}, "mean coordination number": {"bar": "missed, with an error in a change of 13% (15% among films), against a bar of 10% and 69% for predicting no change", "least_change_taken_as_resolved": "17%"}}}, "caution": "Some of these results are doubtful; see the notes after them.", "atoms_in_the_cell": {"O": 61, "Pb": 13, "Zr": 24}, "density_g_per_cm3": 6.053, "youngs_modulus_gpa": 59.667, "mean_coordination": 5.73, "mean_bond_length_angstrom": 2.226, "formation_energy_ev_per_atom": -2.98, "bulk_modulus_gpa": 55.256, "shear_modulus_gpa": 22.6, "failures": [], "structure_from_the_learned_potential": {"cubic_cell_side_angstrom": 11.828, "positions_angstrom": {"O": [[5.972, 8.658, 3.932], [3.293, 7.395, 3.76], [9.147, 7.86, 3.438], [6.178, 5.316, 7.106], [6.199, 1.019, 0.327], [7.665, 8.532, 1.211], [7.608, 2.056, 10.093], [10.042, 5.385, 2.38], [1.69, 4.849, 2.739], [4.496, 0.411, 9.848], [2.643, 10.545, 8.481], [5.531, 2.529, 8.35], [6.973, 6.034, 4.549], [5.713, 0.832, 3.418], [2.974, 2.464, 7.104], [5.155, 10.065, 1.169], [9.031, 6.284, 6.974], [1.317, 4.618, 10.493], [9.71, 6.851, 0.051], [5.291, 7.442, 1.711], [3.707, 10.96, 3.404], [4.266, 8.846, 10.578], [7.348, 8.481, 10.395], [3.566, 4.83, 8.109], [10.391, 9.262, 1.196], [0.179, 9.265, 7.145], [10.034, 8.85, 9.604], [8.774, 3.706, 7.834], [5.594, 3.677, 0.018], [2.405, 0.009, 6.047], [8.594, 2.961, 1.049], [5.584, 6.483, 11.041], [0.048, 11.066, 9.979], [11.402, 3.021, 2.973], [10.398, 5.324, 9.257], [0.423, 6.76, 0.749], [9.972, 1.621, 10.923], [8.099, 4.802, 10.648], [9.701, 0.741, 1.628], [4.502, 4.204, 2.592], [7.139, 5.626, 1.762], [11.079, 2.595, 8.838], [4.951, 0.303, 6.615], [6.873, 3.113, 5.861], [3.582, 3.073, 10.301], [1.237, 4.124, 5.127], [9.873, 4.242, 5.315], [0.551, 1.708, 0.242], [0.783, 4.556, 7.699], [8.416, 10.861, 11.776], [1.788, 1.471, 9.119], [11.444, 6.186, 5.863], [3.287, 0.904, 1.147], [3.21, 5.901, 0.621], [0.217, 6.946, 3.352], [0.78, 7.532, 9.831], [4.564, 2.672, 4.933], [3.855, 5.063, 5.374], [10.597, 4.144, 11.66], [2.374, 1.783, 3.938], [2.569, 8.711, 1.597]], "Pb": [[7.289, 6.361, 9.221], [2.276, 9.654, 6.47], [10.115, 7.97, 5.819], [0.962, 1.922, 5.937], [1.602, 0.247, 2.365], [5.082, 7.037, 5.572], [8.943, 10.484, 2.355], [7.417, 1.621, 7.48], [3.331, 6.738, 10.209], [6.438, 3.025, 3.46], [2.437, 3.403, 0.445], [1.879, 6.046, 6.457], [3.033, 10.626, 10.803]], "Zr": [[5.861, 8.433, 11.75], [8.755, 4.97, 0.716], [11.464, 4.852, 3.917], [5.196, 5.339, 0.965], [8.254, 1.021, 0.032], [4.998, 0.144, 1.689], [4.828, 3.769, 6.807], [10.613, 7.366, 1.977], [5.448, 2.227, 10.443], [4.159, 8.954, 2.795], [3.501, 0.574, 8.061], [2.188, 3.574, 8.869], [11.638, 5.934, 10.775], [1.996, 6.825, 2.108], [7.887, 4.894, 5.975], [4.081, 0.676, 4.861], [0.028, 9.259, 9.115], [9.052, 8.931, 11.351], [0.042, 1.193, 10.129], [9.396, 3.382, 9.821], [3.004, 3.848, 3.952], [7.19, 7.421, 2.93], [10.621, 4.81, 7.282], [10.692, 2.452, 1.236]]}}, "structure_relaxed_by_dft": {"cubic_cell_side_angstrom": 11.714, "positions_angstrom": {"O": [[6.006, 8.598, 3.933], [3.28, 7.383, 3.689], [9.118, 7.773, 3.45], [6.079, 5.201, 7.112], [6.043, 1.082, 0.364], [7.771, 8.42, 1.162], [7.465, 1.994, 9.981], [10.046, 5.35, 2.32], [1.678, 4.875, 2.671], [4.362, 0.277, 9.714], [2.278, 10.198, 8.36], [5.417, 2.52, 8.298], [6.875, 5.951, 4.528], [5.604, 0.967, 3.423], [2.728, 2.291, 7.177], [5.232, 10.014, 1.148], [8.818, 6.266, 6.907], [1.312, 4.82, 10.324], [9.644, 6.831, 0.058], [5.347, 7.415, 1.687], [3.765, 10.839, 3.421], [4.392, 8.759, 10.404], [7.514, 8.536, 10.199], [3.266, 4.726, 8.015], [10.38, 9.297, 1.229], [0.035, 9.136, 6.954], [10.501, 8.187, 9.769], [8.912, 3.578, 7.705], [5.42, 3.707, 11.593], [2.308, 11.663, 5.951], [8.427, 2.977, 1.092], [5.811, 6.469, 10.99], [11.296, 10.777, 9.91], [11.299, 2.974, 3.101], [10.33, 5.303, 9.151], [0.476, 6.907, 0.647], [9.835, 1.609, 10.826], [8.077, 4.707, 10.479], [9.517, 0.789, 1.712], [4.549, 4.132, 2.559], [7.138, 5.523, 1.806], [11.393, 2.643, 9.133], [4.854, 0.286, 6.64], [6.822, 2.957, 5.818], [3.355, 2.963, 10.147], [1.28, 4.143, 5.065], [9.729, 4.284, 5.187], [0.454, 1.505, 0.504], [0.665, 4.464, 7.509], [8.347, 10.805, 11.67], [1.698, 1.127, 9.241], [11.282, 6.252, 5.71], [3.156, 0.737, 1.053], [3.237, 5.857, 0.592], [0.289, 7.016, 3.279], [1.23, 7.483, 9.517], [4.383, 2.68, 5.059], [3.85, 5.109, 5.318], [10.505, 4.091, 11.602], [2.355, 1.792, 3.826], [2.669, 8.729, 1.484]], "Pb": [[7.32, 6.348, 9.079], [2.1, 9.461, 6.103], [9.854, 8.008, 5.754], [0.822, 1.954, 5.667], [1.443, 0.233, 2.314], [5.109, 7.009, 5.613], [8.776, 10.434, 2.34], [7.058, 1.313, 7.375], [3.373, 6.483, 9.922], [6.524, 3.041, 3.36], [2.289, 3.597, 0.407], [1.905, 6.005, 6.48], [3.003, 10.309, 10.894]], "Zr": [[5.989, 8.413, 11.568], [8.729, 4.975, 0.644], [11.385, 4.915, 3.881], [5.216, 5.329, 0.933], [8.082, 1.084, 0.038], [4.889, 0.171, 1.721], [4.619, 3.746, 6.858], [10.551, 7.379, 1.946], [5.252, 2.156, 10.321], [4.236, 8.896, 2.772], [3.22, 0.377, 8.03], [1.779, 3.326, 8.841], [11.505, 6.277, 10.513], [2.022, 6.866, 2.039], [7.761, 4.736, 5.922], [4.01, 0.689, 4.862], [0.354, 9.212, 8.895], [9.196, 8.944, 11.186], [11.707, 0.958, 10.297], [9.409, 3.356, 9.694], [3.028, 3.865, 3.888], [7.181, 7.333, 2.907], [10.46, 4.92, 7.136], [10.523, 2.493, 1.367]]}}, "notes_on_the_results": {"known_limit": "In the comparison with measurements, five of nine films with much La or Zr had a calculated κ of 1.6 to 1.8 times the measured one, though two of LaLuO₃ had a third too little. So a rise in κ that comes from adding either may not be real. "}, "run_times": ["melt and quench on the learned potential PET-MAD-S 1.6 (with VASP's single points, to correct its pressure), 6 runs (98 to 100 atoms): 6,978 to 7,746 s each on 4 vCPUs (AMD EPYC).", "r²SCAN+rVV10 relaxation in VASP, 6 runs (98 to 100 atoms): 680 to 1,898 s each on 16 vCPUs (AMD EPYC, Intel Xeon).", "r²SCAN response to a field in VASP, 4 runs (98 to 100 atoms): 2,257 to 3,272 s each on 16 vCPUs (AMD EPYC).", "r²SCAN response to a field in VASP (again, by damped steps, as the Born charges had missed their sum rule), 4 runs (98 to 100 atoms): 2,441 to 2,790 s each on 16 vCPUs (Intel Xeon).", "r²SCAN+rVV10 force constants in VASP, 4 runs (98 to 100 atoms): 749 to 1,149 s each on 16 vCPUs (AMD EPYC).", "r²SCAN+rVV10 elastic constants in VASP, 6 runs (98 to 100 atoms): 1,317 to 1,886 s each on 16 vCPUs (AMD EPYC, Intel Xeon).", "HSE06 levels in VASP, 4 runs (98 to 100 atoms): 342 to 454 s each on 16 vCPUs (AMD EPYC, Intel Xeon).", "r²SCAN optical spectrum in VASP, 4 runs (98 to 100 atoms): 1,211 to 2,054 s each on 16 vCPUs (AMD EPYC, Intel Xeon)."]}